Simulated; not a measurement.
{"formula": "CsCr2ThO8", "space_group": "P-1", "property": "band gap", "method": {"name": "HSE06, without phonons or spin–orbit coupling, but for the values that name the coupling", "program": "dft", "known_error": "In our tests on 44 magnetic insulators of 3d metals, HSE06 missed the measured gap, mostly an edge of absorption, by 0.7 eV on average, and was usually too wide."}, "notes": ["Whether the gap is direct is judged in the zone of the magnetic cell, which is twice as large as the crystal's primitive cell and folds its bands.", "HSE06 can hold up moments and open a false gap in a compound that is really a metal, as many with one d electron or a mixed valence are.", "That is with the moments along c, and is only an estimate, since a magnet's band edges may be other states in the two methods.", "The remaining notes are on the crystal's structure and ground state.", "r²SCAN+U can choose the wrong magnetic order, or give one to a crystal that really has none.", "With a U, an order of the d orbitals can distort a crystal far more than it really does."], "structure": {"cell": {"a": 5.894, "b": 10.138, "c": 10.21, "alpha": 119.44, "beta": 106.72, "gamma": 90.44}, "sites": [["Cs", "1a", 0, 0, 0], ["Cs", "1e", 0.5, 0.5, 0], ["Cr", "2i", 0.1233, 0.4608, 0.2523], ["Cr", "2i", 0.3655, 0.0334, 0.7327], ["Th", "2i", 0.2561, 0.265, 0.5031], ["O", "2i", 0.0395, 0.3576, 0.0617], ["O", "2i", 0.0646, 0.4209, 0.6681], ["O", "2i", 0.0992, 0.9264, 0.6675], ["O", "2i", 0.1626, 0.3364, 0.3261], ["O", "2i", 0.3375, 0.1569, 0.6697], ["O", "2i", 0.4067, 0.571, 0.3275], ["O", "2i", 0.4409, 0.0777, 0.3345], ["O", "2i", 0.4628, 0.1259, 0.9226]], "relaxed_in": "r²SCAN+U (U = 1 eV on Cr)", "starting_structure": "a calculated one from the Alexandria database"}, "values": {"band_gap_eV": 1.97, "gap_type": "indirect, but nearly direct", "least_direct_gap_eV": 2.0, "band_gap_with_spin_orbit_eV": 1.96, "sizes_of_the_largest_moments_within_atomic_spheres_μB": {"Cr": 0.75}}, "ground_state": {"method": "r²SCAN+U", "program": "dft", "energy_above_hull_meV_per_atom": 82, "band_gap_eV": 0.5, "band_gap_with_spin_orbit_eV": 0.5, "magnetic_order": "antiferromagnetic"}, "notes_on_the_results": {"notes": ["The gap with spin–orbit coupling is HSE06's, less the 0.01 eV that the coupling takes from the gap in r²SCAN+U on this structure.", "The remaining notes are on the crystal's structure and ground state.", "The crystal's relaxation began in space group P-3m1 with 12 atoms in the primitive cell, and didn't keep that symmetry.", "Against the structure on which the magnetic orders were first compared, the lowest one's relaxation shifts atoms by up to 0.17 Å."]}, "run_times": {"this_property": ["HSE06 single point with band energies (48 atoms, 6 k-points, bands at 6 k-points, spin-polarised): 3.2 min on 32 vCPUs (Intel Xeon)."]}}